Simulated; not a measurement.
{"material": "amorphous SiO₂/largely crystalline HfO₂ with an oxide layer of 75% Al and 25% Ge", "family": "dipole layers between amorphous silica and largely crystalline hafnia", "design": {"dopant": "Ge", "codopant": "Al", "share": 75}, "added_cations_1e14_per_cm2": {"Al": 5.44, "Ge": 1.81}, "method": "Learned potentials made this structure. NEP89 quenched the two films, and PET-MAD relaxed them, and then, with every mass set to 25 u, melted the middle of the stack at 5000 K, held it at 3200 K for 4.5 ps, cooled it to 1400 K in 9 ps and then to 100 K, and relaxed it. r²SCAN at 500 eV (PAW, Γ point, dipole correction) then relaxed it for up to 12 steps, towards 0.12 eV/Å. Atoms tagged 0 stayed where the potentials put them, and those tagged 2 moved as one body. The undoped stacks' and crystalline oxides' values were calculated beforehand in the DFT code, with the same PAW files. A threshold shift is the vacuum step of a blank, which is the same stack with a layer of HfO₂, less this stack's.", "check_against_measurements": "This method missed its check: for six elements, differences between mean shifts were 0.32 V off, where 0.25 was allowed and predicting no change gives 0.44. That supports a large change's direction, and not its size. The other quantities are unchecked. Measured with Al alone, in other stacks: +40 mV for each 10¹⁴/cm² (Suarez-Segovia et al., IEEE Electron Device Letters), and +0.12 V for 0.56 nm of its oxide (Zheng et al., IEEE Transactions on Electron Devices, 2022). No measured shift was compared for Ge.", "limits": "There is no silicon channel, gate metal or fixed charge, and the layer was put at the interface by hand. The potentials have no explicit long-range electrostatics. PET-MAD's energies favour large dipoles more than r²SCAN's do, so it probably exaggerates differences between layers. The slab's free faces can set its gap. The melt's height is fixed by an assumed volume for each oxide, which the added thickness mostly repeats.", "note": "This is one small glass. Its step scatters from glass to glass by 0.6 to 1.2 V, depending on the layer, so only the mean of many is a prediction. A state's shares are as the DFT code divides it among the atoms, and another division would give other shares.", "zero_of_the_shifts": "The blank only adds HfO₂ to HfO₂, which should shift nothing, yet its vacuum step lies 0.26 ± 0.05 V from that of the stack with no layer, for an unknown cause. So the zero of these shifts is unsure by about that much, and those from the blank were mostly more negative than the measured ones.", "threshold_shift_of_all_cells_V": {"mean": 0.224, "standard_error": 0.083, "cells": 125, "mean_from_the_stack_with_no_layer": 0.476}, "r2SCAN": {"vacuum_step_hafnia_less_silica_eV": -2.294, "slab_gap_eV": 4.149, "highest_filled_state_shares": {"O": 0.96, "Si": 0.03, "Hf": 0.01, "Al": 0.0, "Ge": 0.0}, "lowest_empty_state_shares": {"O": 0.52, "Si": 0.01, "Hf": 0.38, "Al": 0.03, "Ge": 0.07}, "threshold_shift_V": 0.649, "largest_force_left_eV_per_angstrom": 0.066, "dopants": {"Al": {"effective_coordination_number": 4.41, "oxygen_bond_angstrom": 1.819, "share_of_its_oxygens_on_Si": 0.17, "share_of_its_oxygens_on_Hf": 0.79}, "Ge": {"effective_coordination_number": 4.36, "oxygen_bond_angstrom": 1.793, "share_of_its_oxygens_on_Si": 0.33, "share_of_its_oxygens_on_Hf": 0.67}}, "Si_O_Si_bridges": 42, "oxygens_on_one_Si": 12, "O_O_bonds": 0}, "structure_from_the_learned_potentials": {"cell_angstrom": [10.5, 10.5, 29.0], "elements": "O Si Si O O Si Si O O Si O O Si O O O O O Si O O O O O O O O O Si O O Si O O O Si Si O O O Si O O O Si O O Si O O Si Si Si O Si O O O O Si O O Si Si Si O Si Si O O O O O O Hf O Hf Hf O O O O Hf Hf O Hf O O O O O O Hf Hf O O Hf Hf O O Hf O O Hf Hf O O O O Hf Hf O O Hf O O Hf O O O O O Hf O O Hf O Hf O Hf O O O O Hf O O O Hf O O O O Hf O Al O O O Ge Al O O O O O Al Al O Al Al O O O Ge", "tags": "011101000001011010001111010101010000000011110111101000111001010111011001112211222121221112221211221122122221111211211122121212111222221211221121111111111111111111111", "positions_angstrom": [[0.079, 10.281, 7.834], [0.723, 4.096, 11.575], [9.737, 7.726, 9.272], [1.126, 3.82, 10.026], [1.404, 2.57, 7.63], [7.004, 3.703, 9.138], [5.028, 10.358, 7.198], [2.867, 2.865, 5.52], [10.083, 4.404, 7.853], [9.795, 4.608, 6.242], [2.537, 8.238, 8.602], [10.009, 3.073, 11.843], [1.362, 2.436, 6.008], [0.51, 8.079, 13.104], [6.478, 9.77, 11.23], [9.0, 10.304, 5.675], [8.728, 6.211, 15.1], [5.268, 10.115, 8.777], [1.043, 3.939, 8.43], [8.203, 4.44, 5.891], [8.828, 9.073, 9.201], [6.78, 5.268, 8.764], [6.237, 9.425, 14.194], [2.341, 7.228, 11.363], [4.459, 1.349, 6.894], [9.793, 1.002, 10.106], [0.972, 0.906, 5.618], [6.61, 5.86, 11.282], [0.024, 10.211, 6.196], [0.335, 5.64, 11.895], [4.045, 9.175, 6.665], [6.032, 4.399, 11.761], [6.815, 3.069, 7.674], [0.403, 8.743, 5.675], [2.076, 5.134, 8.035], [9.358, 0.05, 8.886], [3.682, 5.298, 8.257], [0.218, 3.483, 5.481], [10.279, 6.094, 5.792], [7.656, 1.917, 5.555], [7.104, 6.432, 9.832], [9.779, 9.193, 18.003], [0.126, 7.986, 10.57], [4.471, 4.442, 12.253], [0.621, 7.326, 6.415], [3.215, 4.52, 14.6], [6.876, 3.905, 13.025], [5.663, 9.123, 10.015], [6.424, 7.817, 9.416], [2.228, 7.192, 6.204], [0.799, 7.206, 11.796], [4.264, 2.882, 6.366], [7.805, 0.562, 6.42], [8.265, 0.832, 7.965], [9.011, 2.235, 10.872], [5.998, 3.447, 10.41], [8.713, 6.56, 9.693], [6.435, 10.212, 6.416], [4.238, 3.925, 7.623], [10.17, 6.369, 15.839], [4.31, 6.599, 7.503], [4.268, 8.542, 10.576], [3.308, 7.849, 7.213], [3.436, 3.646, 13.167], [3.192, 7.491, 10.02], [8.441, 3.26, 9.747], [7.058, 3.302, 6.103], [7.365, 6.248, 15.988], [3.769, 5.941, 9.763], [5.545, 3.432, 5.486], [0.199, 7.421, 8.0], [7.891, 1.558, 11.756], [9.639, 6.922, 19.879], [4.414, 3.989, 19.924], [4.172, 3.751, 21.993], [0.29, 3.754, 23.467], [5.752, 8.728, 19.514], [3.451, 7.235, 17.734], [5.588, 5.506, 21.51], [3.058, 5.501, 21.705], [2.732, 0.25, 23.515], [7.877, 0.093, 16.636], [6.836, 2.0, 23.093], [0.483, 5.396, 19.294], [8.309, 5.501, 21.705], [6.837, 9.0, 23.093], [5.382, 3.386, 15.576], [2.026, 1.327, 18.646], [7.596, 5.462, 17.391], [7.981, 7.25, 23.517], [5.541, 3.754, 23.465], [5.585, 2.004, 21.508], [3.04, 3.416, 18.429], [1.587, 8.999, 23.095], [7.496, 9.359, 18.898], [1.062, 3.928, 17.552], [1.587, 5.5, 23.096], [4.174, 7.251, 21.994], [9.56, 1.764, 17.614], [9.987, 6.27, 17.456], [1.587, 2.0, 23.093], [0.291, 0.254, 23.466], [7.239, 1.732, 18.784], [9.424, 3.751, 21.993], [9.423, 7.253, 21.993], [0.29, 7.256, 23.469], [0.336, 2.005, 21.51], [0.76, 5.46, 15.184], [9.569, 0.573, 19.868], [8.479, 7.49, 18.423], [8.119, 3.455, 18.002], [3.059, 9.0, 21.705], [4.086, 5.012, 17.488], [7.304, 0.051, 12.868], [7.982, 0.25, 23.516], [9.519, 3.78, 19.52], [6.26, 9.597, 16.066], [6.717, 4.078, 19.339], [2.732, 7.248, 23.518], [3.058, 2.003, 21.704], [6.836, 6.928, 19.462], [8.308, 9.002, 21.705], [9.077, 1.35, 15.446], [2.733, 3.75, 23.519], [1.655, 3.741, 19.888], [9.422, 0.252, 21.992], [4.41, 10.34, 19.784], [0.314, 2.082, 19.348], [9.06, 10.182, 13.846], [4.172, 0.252, 21.992], [5.54, 0.255, 23.466], [0.338, 5.506, 21.511], [8.309, 2.002, 21.703], [5.54, 7.254, 23.468], [3.65, 0.296, 17.998], [0.337, 9.004, 21.509], [2.265, 9.091, 17.454], [4.701, 0.492, 16.165], [6.837, 5.5, 23.095], [5.587, 9.004, 21.51], [4.439, 7.023, 19.624], [4.584, 2.037, 18.446], [7.983, 3.75, 23.518], [1.388, 3.636, 15.604], [0.105, 7.968, 15.67], [4.264, 2.018, 15.386], [7.23, 7.787, 16.544], [0.412, 10.372, 15.59], [1.915, 6.503, 18.634], [0.603, 9.227, 16.919], [6.9, 3.247, 14.615], [1.942, 3.653, 12.56], [2.921, 2.497, 16.425], [0.084, 2.471, 14.849], [8.119, 3.212, 15.953], [3.868, 6.838, 15.865], [5.678, 5.494, 19.719], [10.408, 9.161, 14.263], [7.242, 1.508, 14.372], [5.827, 2.53, 19.637], [8.484, 0.339, 18.419], [3.835, 2.171, 13.692], [6.143, 5.693, 15.115], [4.855, 8.917, 17.661], [4.529, 5.158, 15.711]]}, "structure_after_r2SCAN": {"cell_angstrom": [10.5, 10.5, 29.0], "elements": "O Si Si O O Si Si O O Si O O Si O O O O O Si O O O O O O O O O Si O O Si O O O Si Si O O O Si O O O Si O O Si O O Si Si Si O Si O O O O Si O O Si Si Si O Si Si O O O O O O Hf O Hf Hf O O O O Hf Hf O Hf O O O O O O Hf Hf O O Hf Hf O O Hf O O Hf Hf O O O O Hf Hf O O Hf O O Hf O O O O O Hf O O Hf O Hf O Hf O O O O Hf O O O Hf O O O O Hf O Al O O O Ge Al O O O O O Al Al O Al Al O O O Ge", "tags": "011101000001011010001111010101010000000011110111101000111001010111011001112211222121221112221211221122122221111211211122121212111222221211221121111111111111111111111", "positions_angstrom": [[0.079, 10.281, 7.834], [0.648, 4.086, 11.549], [9.72, 7.722, 9.26], [1.101, 3.797, 10.025], [1.404, 2.57, 7.63], [6.969, 3.7, 9.13], [5.028, 10.358, 7.198], [2.867, 2.865, 5.52], [10.083, 4.404, 7.853], [9.795, 4.608, 6.242], [2.537, 8.238, 8.602], [9.914, 3.102, 11.837], [1.362, 2.436, 6.008], [0.496, 8.079, 13.081], [6.508, 9.706, 11.157], [9.0, 10.304, 5.675], [8.509, 6.084, 15.0], [5.268, 10.115, 8.777], [1.043, 3.939, 8.43], [8.203, 4.44, 5.891], [8.818, 9.074, 9.195], [6.774, 5.261, 8.741], [6.073, 9.34, 14.098], [2.333, 7.232, 11.352], [4.459, 1.349, 6.894], [9.774, 1.008, 10.112], [0.972, 0.906, 5.618], [6.549, 5.847, 11.254], [0.024, 10.211, 6.196], [0.324, 5.64, 11.872], [4.045, 9.175, 6.665], [5.928, 4.394, 11.715], [6.815, 3.069, 7.674], [0.403, 8.743, 5.675], [2.076, 5.134, 8.035], [9.358, 0.05, 8.886], [3.682, 5.298, 8.257], [0.218, 3.483, 5.481], [10.279, 6.094, 5.792], [7.656, 1.917, 5.555], [7.09, 6.416, 9.812], [9.446, 9.036, 17.916], [0.112, 7.989, 10.556], [4.353, 4.414, 12.19], [0.621, 7.326, 6.415], [3.067, 4.426, 14.532], [6.735, 3.866, 12.99], [5.66, 9.08, 9.962], [6.413, 7.786, 9.348], [2.228, 7.192, 6.204], [0.793, 7.207, 11.772], [4.264, 2.882, 6.366], [7.805, 0.562, 6.42], [8.265, 0.832, 7.965], [8.952, 2.218, 10.872], [5.917, 3.449, 10.363], [8.7, 6.556, 9.709], [6.435, 10.212, 6.416], [4.238, 3.925, 7.623], [9.946, 6.265, 15.736], [4.31, 6.599, 7.503], [4.283, 8.512, 10.568], [3.308, 7.849, 7.213], [3.342, 3.582, 13.096], [3.189, 7.484, 10.011], [8.387, 3.252, 9.76], [7.058, 3.302, 6.103], [7.15, 6.118, 15.887], [3.77, 5.931, 9.764], [5.545, 3.432, 5.486], [0.199, 7.421, 8.0], [7.839, 1.519, 11.75], [9.314, 6.724, 19.779], [4.081, 3.789, 19.831], [3.833, 3.552, 21.885], [-0.049, 3.555, 23.36], [5.429, 8.551, 19.415], [3.15, 7.089, 17.652], [5.248, 5.307, 21.402], [2.719, 5.302, 21.597], [2.393, 0.051, 23.408], [7.59, -0.042, 16.534], [6.497, 1.801, 22.986], [0.174, 5.222, 19.176], [7.97, 5.302, 21.597], [6.498, 8.801, 22.986], [5.205, 3.268, 15.575], [1.702, 1.154, 18.473], [7.368, 5.342, 17.305], [7.642, 7.051, 23.409], [5.202, 3.555, 23.357], [5.246, 1.805, 21.4], [2.731, 3.262, 18.297], [1.248, 8.8, 22.987], [7.167, 9.191, 18.797], [0.812, 3.814, 17.384], [1.248, 5.301, 22.988], [3.834, 7.052, 21.886], [9.258, 1.598, 17.538], [9.749, 6.168, 17.351], [1.247, 1.801, 22.985], [-0.048, 0.055, 23.359], [6.927, 1.565, 18.695], [9.085, 3.552, 21.885], [9.084, 7.054, 21.886], [-0.049, 7.057, 23.362], [-0.003, 1.806, 21.402], [0.554, 5.377, 15.074], [9.238, 0.382, 19.77], [8.163, 7.324, 18.334], [7.809, 3.292, 17.919], [2.72, 8.801, 21.597], [3.881, 4.871, 17.445], [7.184, 0.001, 12.818], [7.643, 0.051, 23.408], [9.215, 3.592, 19.406], [5.993, 9.445, 15.96], [6.377, 3.912, 19.216], [2.392, 7.049, 23.41], [2.719, 1.804, 21.596], [6.501, 6.75, 19.353], [7.969, 8.803, 21.597], [8.855, 1.242, 15.396], [2.394, 3.551, 23.411], [1.324, 3.534, 19.753], [9.083, 0.053, 21.884], [4.074, 10.162, 19.683], [0.01, 1.88, 19.251], [8.917, 10.106, 13.782], [3.833, 0.053, 21.884], [5.201, 0.056, 23.358], [-0.001, 5.307, 21.403], [7.97, 1.803, 21.596], [5.201, 7.055, 23.361], [3.348, 0.126, 17.886], [-0.002, 8.805, 21.401], [1.958, 8.906, 17.404], [4.434, 0.345, 16.071], [6.498, 5.301, 22.987], [5.248, 8.805, 21.402], [4.111, 6.859, 19.554], [4.267, 1.862, 18.337], [7.644, 3.551, 23.41], [1.176, 3.539, 15.444], [-0.146, 7.872, 15.576], [4.087, 1.907, 15.316], [6.982, 7.65, 16.436], [0.186, 10.276, 15.588], [1.659, 6.272, 18.568], [0.299, 9.084, 16.88], [6.7, 3.171, 14.557], [1.825, 3.57, 12.553], [2.694, 2.396, 16.285], [-0.132, 2.336, 14.772], [7.924, 3.116, 15.88], [3.642, 6.701, 15.808], [5.33, 5.318, 19.603], [10.276, 9.112, 14.201], [7.029, 1.438, 14.303], [5.501, 2.356, 19.524], [8.157, 0.166, 18.32], [3.772, 2.107, 13.599], [5.924, 5.564, 15.029], [4.554, 8.748, 17.564], [4.334, 5.038, 15.675]]}, "run_times": ["melt and quench of 2 cells with the learned potential PET-MAD, 64 runs (165 atoms): 2,256 to 6,742 s each on 4 vCPUs (AMD EPYC, Intel Xeon).", "r²SCAN relaxation, 128 runs (165 atoms): 96 to 715 s each on 16 vCPUs (AMD EPYC, Intel Xeon).", "HSE06 single point, 4 runs (165 atoms): 383 to 537 s each on 16 vCPUs (AMD EPYC)."]}